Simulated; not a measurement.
{"formula": "SrLaAsO", "space_group": "Pmc2_1", "property": "lattice thermal conductivity", "of": {"temperature_K": 300}, "method": {"name": "harmonic phonons by finite displacements in r²SCAN+rVV10", "program": "Our DFT code for the forces and phonopy 4.13 for the interpolation, with our own scripts for the force constants and sums", "known_error": "In our tests of r²SCAN, 11 of 136 crystals with a measured structure had an imaginary mode, and in 7 crystals whose lowest mode was at 20i to 73i cm⁻¹, VASP's lay within 9 cm⁻¹ of it."}, "notes": ["Wavevectors q are in the reciprocal axes of the conventional cell."], "caution": "The crystal's structure or ground state is in some doubt; see the notes after the results.", "structure": {"cell": {"a": 4.456, "b": 6.884, "c": 7.125}, "sites": [["Sr", "2a", 0, 0.1391, 0], ["La", "2b", 0.5, 0.4648, 0.3168], ["As", "2a", 0, 0.3039, 0.5759], ["O", "2b", 0.5, 0.2786, 0.0458]], "relaxed_in": "r²SCAN+rVV10", "starting_structure": "a calculated one from the Open Quantum Materials Database"}, "values": {"conductivity_W_per_m_K": null}, "ground_state": {"method": "r²SCAN+rVV10", "program": "our DFT code", "energy_above_hull_meV_per_atom": 134, "magnetic_order": "none"}, "notes_on_the_results": {"notes": ["No conductivity was calculated, since the Boltzmann equation needs every phonon to be real.", "There are imaginary modes at 1 of the 8 wavevectors that were calculated. The lowest calculated mode is 13i cm⁻¹ at q = (0, 1/2, 0). It has 42% of its kinetic energy on La, 30% on Sr and 23% on As, and moves the atoms mostly along a. So the crystal would probably distort at 0 K, unless zero-point motion prevents it. Heat can make such a structure stable, which harmonic phonons can't show.", "The remaining notes are on the crystal's structure and ground state.", "At its size, the gap in r²SCAN+rVV10 is typically 20 to 40% too narrow, by our tests, and can be under half the real one."]}, "run_times": {"this_property": ["Our DFT code, r²SCAN+rVV10 single point (8 atoms, 360 k-points): 63 s on 4 vCPUs (Intel Xeon).", "Our DFT code, r²SCAN+rVV10 single point, 64 runs: from 24 s (8 atoms, 360 k-points) to 1.8 min (16 atoms, 180 k-points) on 16 vCPUs, summing to 57 min.", "Our DFT code, r²SCAN DFPT permittivity and Born charges with their ground state (8 atoms, 200 k-points, further k-points of its own for the field's response): 2.0 min on 16 vCPUs (Intel Xeon).", "phonopy, phonon spectrum and thermal properties from given force constants (8 atoms): 2 s on 4 vCPUs (Intel Xeon).", "phonopy, phonon density of states from given force constants (8 atoms): 2 s on 4 vCPUs (Intel Xeon).", "Together these used 16 vCPU-hours."]}}